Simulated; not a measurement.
{"property": "core-level binding energies and their shifts (XPS)", "surface": "β-Si₃N₄(0001) with 6.0 NH₂ and 6.0 NH per nm²", "species": "What this step leaves on the surface.", "step": "Next cycle's ligand exchange, on β-Si₃N₄(0001) with 6.0 NH₂ and 6.0 NH per nm²: first HfCl₄ binds at N–H and loses Cl as HCl; then NH₃ replaces the grafted group's Cl with NH₂, releasing HCl (three times); and in this step WF₆ binds at the grafted group's N–H and loses F as HF", "equation": "Hf–N–H* + WF₆ → Hf–N–WF₅* + HF", "notation": "A star marks what is bound to the surface. The atoms before a grafted atom count the surface's hydrogens that its ligands have taken, and it may be bonded to more.", "molecules": ["HfCl₄, hafnium tetrachloride", "NH₃, ammonia", "WF₆, tungsten hexafluoride", "HF, hydrogen fluoride"], "structure_from": "r²SCAN+rVV10 in our DFT code relaxed it, after a search with a learned potential. Nothing here shows that the step occurs, and the product may have lower forms.", "series": ["Core levels after a step on β-Si₃N₄(0001) with 6.0 NH₂ and 6.0 NH per nm², at a grafted M–NH₂: WF₆ binds at N–H and loses F as HF, changing the hydroxide or amide that is grafted beneath"], "slab": "The slab was cut from the bulk crystal, with five atomic planes. Its lowest layers are held at the bulk's places, and their cut bonds are capped with H. Its top was annealed with the learned potential PET-MAD-S 1.6, and r²SCAN+rVV10 then chose among several forms. Here its cell has 45 Si, 72 N, 49 H, Hf, W and 5 F in all, on 1.50 nm², which makes 0.67 of the added species per nm². The crystal's own narrow channels run straight through the slab, to its held back.", "definition": "A binding energy is the energy that takes one electron out of that atom's core shell, with the other electrons relaxed and the nuclei held, as in the main line of an X-ray photoelectron spectrum (XPS). It counts from the clean face's vacuum level, with the substrate's own lines held where they are on the clean face, as spectra are aligned in practice. A measured spectrum counts from the sample's Fermi level, and so lies several eV lower, so it's the distances between the lines here, the substrate's included, that compare with one. A shift is this line less the other, so that a positive one is a higher binding energy. Its initial-state part is the change in the depth of the shell's Kohn–Sham level without a hole, and its final-state part is the rest, which is negative where the hole is better screened. Satellites, multiplets and vibrations are left out.", "method": "Plane-wave PAW DFT in VASP 6.6.1, in r²SCAN, HSE06 and PBEsol, all on that one structure, with a cutoff of 450 eV, real-space projectors, Gaussian smearing of 0.05 eV, the Γ point, and the Coulomb kernel cut off across the vacuum. The PAW files are Si_GW, N_GW, H, Hf_sv_GW, W_sv_GW and F. Each energy is the difference of two self-consistent total energies, with and without the hole (ΔSCF). The hole is spherical and has no spin, and the rest of the core is frozen. The runs have no spin. The electron leaves the slab. Our own classical correction turns the thin slab, with a hole in every cell, into a thick solid with one hole. It treats the hole as a charge in a layered dielectric (after Komsa and Pasquarello, Phys. Rev. Lett. 110, 095505, 2013), whose permittivity is the slab's own answer to a field in r²SCAN. With a hole the bands' fillings are held, with few or no empty bands, so VASP's warnings of too few bands and of their order are expected. The energy is minimised until a step gains under 3 meV, or for at most 16 steps (twice, if those still gain over 30), in PBEsol from the ground state's orbitals, and then in each other functional from the last one's. That aims at the state which grows out of the ground state, though where the hole pulls an empty level down, electrons can drift into it. Charges are Bader's, from critic2, and count the hole's own. They're only a rough guide to a shift, since a hole makes its atom's basin swell, and the border between two atoms of one element moves easily. So a species' gain of Bader electrons overstates what the hole draws from the slab, most of all where its atom is bonded to the surface. A bond here is a distance within about 0.4 Å of the sum of two covalent radii.", "scale": "The calculation gives only differences, so each functional is made to match one measured line of each element, which no shift depends on: Hf 4f7/2 at 14.2 eV from the Fermi level in hafnium (as given by the X-Ray Data Booklet), with HSE06 made to match r²SCAN on HfCl4 gas instead; W 4f7/2 at 31.4 eV from the Fermi level in tungsten (as given by the X-Ray Data Booklet), with HSE06 made to match r²SCAN on a smaller cell of it; F 1s at 694.31 eV in HF gas (as given by Beach, 1985); N 1s at 405.52 eV in NH3 gas (as given by Jana and Herbert, 2023); Si 2p3/2 at 107.1 eV in SiH4 gas (our estimate from the 107.3 eV that Ozaki et al., 2016 give for Si 2p, which we take for the doublet's centre). ", "known_errors": "Our lab check was on OH, water and small molecules on oxides, half of them on TiO₂. r²SCAN missed 14 measured shifts between two lines of one element in one sample by 0.30 eV on average, or 11% of their mean size (HSE06 by 0.31 eV and PBEsol by 0.29 eV), and by 1.1 at most, and had the right sign in 14 of the 14 of 0.2 eV or more. It missed 4 distances between lines of unlike elements by 0.34 eV on average, or 0.16% (HSE06 by 0.26 eV and PBEsol by 0.53 eV), and by 0.5 at most. That met our own marks. It had no case like this one, with such a species on this sort of substrate, so these values' errors may be larger. A transition metal's own line in a compound is less sure: r²SCAN missed 6 measured shifts of Ti, Cr, Fe and Co between gases by 0.45 eV on average, or 18% (HSE06 by 0.30 eV). The scale of Hf and W is set in a metallic crystal, and carries over to other materials less well. On such scales r²SCAN's binding energies of gases were off from measurements by -0.1 to +0.1 eV for Sn, -1.2 to -0.3 eV for Ti, -1.1 to -0.3 eV for Cr, +0.3 to +0.4 eV for Fe and +0.2 to +0.9 eV for Co (at most 0.3%), and no other element was tested. A distance between such a line and another element's has that error too, and shifts between like compounds should be surer. On the molecules by which we chose the PAW files, r²SCAN's shifts differed on average from those of all-electron PySCF, whose whole core relaxes, by 0.04 eV for Hf (2%; 3 molecules; 0.25 eV in the final-state part alone), 0.07 eV for W (1%; 4 molecules; 0.03 eV in the final-state part alone), 0.03 eV for F (3%; 8 molecules; 0.01 eV in the final-state part alone), 0.04 eV for N (1%; 8 molecules; 0.02 eV in the final-state part alone) and 0.18 eV for Si (7%; 6 molecules; 0.11 eV in the final-state part alone). In tests on a few insulators and semiconductors, a line moved by 0.03 eV on average and 0.16 at most with the holes twice as far apart, at the same coverage (21 holes, in PBEsol); by 0.03 eV on average and 0.10 at most with a thicker slab (9 holes, in PBEsol); by 0.01 eV on average and 0.08 at most with a finer k-mesh (15 holes, in PBEsol); by 0.03 eV on average and 0.13 at most with a cutoff of 600 eV and exact projectors (9 holes, in r²SCAN). Between our thin slabs of one compound, the distance of the substrate's own lines from each other varies by up to about 0.4 eV (0.7 in SrTiO₃). No shift of a surface species from a free molecule was checked against measurements, and such a one also has the error of the face's vacuum level. The lines are for this coverage, and include the field of the species in the other cells. In three PBEsol tests outside metals, a quarter of the coverage moved a line by 0.14 to 0.37 eV, or 14 to 27% of the species' change to the vacuum level. A line also depends on its structure: bonds 0.02 Å shorter moved one molecule's Hf 4f by 0.22 eV.", "doubts_on_the_structure": ["Each line's atom is described by its bonds in the structure that was used."], "substrate": {"about": "Its own lines are of a hole on one atom near the clean slab's middle, which is only 4 Å under its outermost atoms, moved by their initial-state shifts to the mean of that element's atoms there.", "binding_energy_eV": {"Si 2p3/2": {"r²SCAN": 104.67, "HSE06": 104.68, "PBEsol": 104.55}, "N 1s": {"r²SCAN": 400.42, "HSE06": 400.44, "PBEsol": 400.55}}, "standard_deviation_of_those_atoms'_levels_in_r²SCAN_eV": {"Si": 0.05, "N": 0.1}, "electronic_permittivity_in_the_slab's_middle_in_r²SCAN": 4.0, "change_of_the_vacuum_level_from_the_clean_face's_in_r²SCAN_eV": 1.53}, "lines": [{"line": "Hf 4f7/2", "atom": "Hf1", "which_is": "Hf in F5H5HfN3W, bonded to 3 N and F, and to 3 N of the surface", "atoms_like_it_with_itself": 1, "bond_lengths_ang": {"N": [2.07, 2.19, 2.33], "F": [2.26], "surface N": [2.17, 2.26, 2.36]}, "height_over_the_clean_face's_outermost_heavy_atom_ang": 0.8, "binding_energy_eV": {"r²SCAN": 19.87, "HSE06": 19.85, "PBEsol": 19.49}, "shifts": [{"from": "free HfCl4's Hf bonded to 4 Cl", "eV": {"r²SCAN": -4.4, "HSE06": -4.42, "PBEsol": -4.4}, "initial-state_part_in_r²SCAN_eV": -3.17, "final-state_part_in_r²SCAN_eV": -1.23}], "in_r²SCAN": {"bader_charge_without_and_with_the_hole_e": [2.52, 2.56], "species'_gain_of_bader_electrons_with_the_hole": 0.47, "correction_for_the_hole's_images_already_included_eV": 2.23}}, {"line": "W 4f7/2", "atom": "W2", "which_is": "W in F5H5HfN3W, bonded to N and 5 F", "atoms_like_it_with_itself": 1, "bond_lengths_ang": {"N": [1.75], "F": [1.87, 1.89, 1.93, 1.93, 2.05]}, "height_over_the_clean_face's_outermost_heavy_atom_ang": 2.6, "rerun": "So r²SCAN and HSE06 were run again from r²SCAN's own ground state, which stops sooner, with less of that transfer, and those are the values here. Where a transfer is real, the first value may be the better one. PBEsol's correction for the images takes the new dipole too. At first r²SCAN gave 39.22 eV.", "doubt": "Its energy was slow to settle, probably as electrons drifted into a level that the hole pulls down. So every functional's value may include some or all of that transfer, and a measured line may be split, or lie higher. ", "binding_energy_eV": {"r²SCAN": 39.4, "HSE06": 39.68, "PBEsol": 38.91}, "shifts": [{"from": "free WF6's W bonded to 6 F", "eV": {"r²SCAN": -6.47, "HSE06": -6.76, "PBEsol": -6.27}, "initial-state_part_in_r²SCAN_eV": -4.69, "final-state_part_in_r²SCAN_eV": -1.78}], "in_r²SCAN": {"bader_charge_without_and_with_the_hole_e": [3.02, 2.87], "species'_gain_of_bader_electrons_with_the_hole": 0.21, "correction_for_the_hole's_images_already_included_eV": 2.38}}, {"line": "F 1s", "atom": "F3", "which_is": "F in F5H5HfN3W, bonded to W", "atoms_like_it_with_itself": 1, "bond_lengths_ang": {"W": [1.93]}, "height_over_the_clean_face's_outermost_heavy_atom_ang": 4.1, "binding_energy_eV": {"r²SCAN": 687.61, "HSE06": 687.55, "PBEsol": 687.66}, "shifts": [{"from": "free WF6's F bonded to W", "eV": {"r²SCAN": -5.78, "HSE06": -5.9, "PBEsol": -5.68}, "initial-state_part_in_r²SCAN_eV": -4.68, "final-state_part_in_r²SCAN_eV": -1.1}], "in_r²SCAN": {"bader_charge_without_and_with_the_hole_e": [-0.67, 0.03], "species'_gain_of_bader_electrons_with_the_hole": 0.15, "correction_for_the_hole's_images_already_included_eV": 2.58}}, {"line": "F 1s", "atom": "F4", "which_is": "F in F5H5HfN3W, bonded to W", "atoms_like_it_with_itself": 3, "bond_lengths_ang": {"W": [1.89]}, "hydrogen_bonds": ["accepted from N, 1.95 Å from the H"], "height_over_the_clean_face's_outermost_heavy_atom_ang": 3.7, "binding_energy_eV": {"r²SCAN": 689.05, "HSE06": 688.99, "PBEsol": 689.07}, "shifts": [{"from": "free WF6's F bonded to W", "eV": {"r²SCAN": -4.35, "HSE06": -4.46, "PBEsol": -4.27}, "initial-state_part_in_r²SCAN_eV": -3.29, "final-state_part_in_r²SCAN_eV": -1.06}], "in_r²SCAN": {"bader_charge_without_and_with_the_hole_e": [-0.66, 0.03], "species'_gain_of_bader_electrons_with_the_hole": 0.16, "range_of_the_like_atoms'_initial-state_shifts_from_this_one_eV": [0.0, 0.5], "correction_for_the_hole's_images_already_included_eV": 2.53}}, {"line": "N 1s", "atom": "N5", "which_is": "N in F5H5HfN3W, bonded to W and Hf", "atoms_like_it_with_itself": 1, "bond_lengths_ang": {"W": [1.75], "Hf": [2.19]}, "hydrogen_bonds": ["accepted from N, 1.90 Å from the H"], "height_over_the_clean_face's_outermost_heavy_atom_ang": 1.1, "binding_energy_eV": {"r²SCAN": 400.46, "HSE06": 400.67, "PBEsol": 400.59}, "shifts": [{"from": "the substrate's own line", "eV": {"r²SCAN": 0.04, "HSE06": 0.24, "PBEsol": 0.04}, "initial-state_part_in_r²SCAN_eV": 0.22, "final-state_part_in_r²SCAN_eV": -0.18}, {"from": "free NH3's N bonded to 3 H", "eV": {"r²SCAN": -5.06, "HSE06": -4.85, "PBEsol": -4.93}, "initial-state_part_in_r²SCAN_eV": -1.5, "final-state_part_in_r²SCAN_eV": -3.56}], "in_r²SCAN": {"bader_charge_without_and_with_the_hole_e": [-1.21, -1.03], "species'_gain_of_bader_electrons_with_the_hole": 0.18, "correction_for_the_hole's_images_already_included_eV": 2.39}}, {"line": "F 1s", "atom": "F6", "which_is": "F in F5H5HfN3W, bonded to W and Hf", "atoms_like_it_with_itself": 1, "bond_lengths_ang": {"W": [2.05], "Hf": [2.26]}, "height_over_the_clean_face's_outermost_heavy_atom_ang": 2.6, "binding_energy_eV": {"r²SCAN": 688.87, "HSE06": 688.79, "PBEsol": 688.87}, "shifts": [{"from": "free WF6's F bonded to W", "eV": {"r²SCAN": -4.53, "HSE06": -4.66, "PBEsol": -4.47}, "initial-state_part_in_r²SCAN_eV": -3.41, "final-state_part_in_r²SCAN_eV": -1.12}], "in_r²SCAN": {"bader_charge_without_and_with_the_hole_e": [-0.73, -0.01], "species'_gain_of_bader_electrons_with_the_hole": 0.2, "correction_for_the_hole's_images_already_included_eV": 2.41}}, {"line": "N 1s", "atom": "N7", "which_is": "N in F5H5HfN3W, bonded to 2 H and Hf", "atoms_like_it_with_itself": 1, "bond_lengths_ang": {"H": [1.01, 1.01], "Hf": [2.07]}, "height_over_the_clean_face's_outermost_heavy_atom_ang": 1.7, "binding_energy_eV": {"r²SCAN": 401.05, "HSE06": 401.06, "PBEsol": 401.13}, "shifts": [{"from": "the substrate's own line", "eV": {"r²SCAN": 0.63, "HSE06": 0.63, "PBEsol": 0.58}, "initial-state_part_in_r²SCAN_eV": 0.05, "final-state_part_in_r²SCAN_eV": 0.58}, {"from": "free NH3's N bonded to 3 H", "eV": {"r²SCAN": -4.47, "HSE06": -4.46, "PBEsol": -4.39}, "initial-state_part_in_r²SCAN_eV": -1.67, "final-state_part_in_r²SCAN_eV": -2.8}], "in_r²SCAN": {"bader_charge_without_and_with_the_hole_e": [-1.37, -1.26], "species'_gain_of_bader_electrons_with_the_hole": 0.19, "correction_for_the_hole's_images_already_included_eV": 2.31}}, {"line": "N 1s", "atom": "N8", "which_is": "N in F5H5HfN3W, bonded to 3 H and Hf", "atoms_like_it_with_itself": 1, "bond_lengths_ang": {"H": [1.01, 1.02, 1.03], "Hf": [2.33]}, "hydrogen_bonds": ["donated to N, 2.08 Å from the H", "donated to F, 1.95 Å from the H"], "height_over_the_clean_face's_outermost_heavy_atom_ang": 2.1, "binding_energy_eV": {"r²SCAN": 403.95, "HSE06": 404.0, "PBEsol": 403.83}, "shifts": [{"from": "the substrate's own line", "eV": {"r²SCAN": 3.53, "HSE06": 3.56, "PBEsol": 3.28}, "initial-state_part_in_r²SCAN_eV": 2.12, "final-state_part_in_r²SCAN_eV": 1.41}, {"from": "free NH3's N bonded to 3 H", "eV": {"r²SCAN": -1.57, "HSE06": -1.52, "PBEsol": -1.69}, "initial-state_part_in_r²SCAN_eV": 0.41, "final-state_part_in_r²SCAN_eV": -1.98}], "in_r²SCAN": {"bader_charge_without_and_with_the_hole_e": [-1.31, -1.3], "species'_gain_of_bader_electrons_with_the_hole": 0.19, "correction_for_the_hole's_images_already_included_eV": 2.37}}, {"line": "N 1s", "atom": "N9", "which_is": "surface N bonded to 2 H and Si, and to Hf of the species", "atoms_like_it_with_itself": 2, "bond_lengths_ang": {"H": [1.01, 1.02], "Si": [1.76], "species Hf": [2.36]}, "hydrogen_bonds": ["donated to N, 2.00 Å from the H"], "height_over_the_clean_face's_outermost_heavy_atom_ang": 0.0, "binding_energy_eV": {"r²SCAN": 402.61, "HSE06": 402.66, "PBEsol": 402.59}, "shifts": [{"from": "the substrate's own line", "eV": {"r²SCAN": 2.19, "HSE06": 2.23, "PBEsol": 2.04}, "initial-state_part_in_r²SCAN_eV": 1.5, "final-state_part_in_r²SCAN_eV": 0.69}], "in_r²SCAN": {"bader_charge_without_and_with_the_hole_e": [-1.64, -1.43], "range_of_the_like_atoms'_initial-state_shifts_from_this_one_eV": [0.0, 0.11], "correction_for_the_hole's_images_already_included_eV": 2.12}}, {"line": "N 1s", "atom": "N10", "which_is": "surface N bonded to 2 Si, and to Hf of the species", "atoms_like_it_with_itself": 1, "bond_lengths_ang": {"Si": [1.7, 1.72], "species Hf": [2.17]}, "height_over_the_clean_face's_outermost_heavy_atom_ang": -1.4, "binding_energy_eV": {"r²SCAN": 399.99, "HSE06": 400.04, "PBEsol": 400.16}, "shifts": [{"from": "the substrate's own line", "eV": {"r²SCAN": -0.43, "HSE06": -0.4, "PBEsol": -0.39}, "initial-state_part_in_r²SCAN_eV": -0.22, "final-state_part_in_r²SCAN_eV": -0.21}], "in_r²SCAN": {"bader_charge_without_and_with_the_hole_e": [-2.15, -1.63], "correction_for_the_hole's_images_already_included_eV": 2.06}}], "agreement_of_the_functionals": {"shifts_whose_sign_they_agree_on": 12, "shifts_whose_sign_they_disagree_on": 0, "other_shifts_within_0.1_eV_of_zero_in_one_or_more": 1, "their_mean_span": "0.18 eV, or 5% of the shifts' mean size"}, "clean_face's_top_atoms'_binding_energies_in_r²SCAN_eV": ["N bonded to 2 H and Si, 0.0 Å deep: 402.16", "N bonded to H and 2 Si, 1.5 Å deep: 400.95", "N bonded to 3 Si, 1.2 Å deep: 400.59", "N bonded to 3 Si, 2.9 Å deep: 400.64"], "structure": {"about": "In Å, with z along the outward normal. The atoms with lines are numbered, and the rest of the species and the slab's nearest atoms follow.", "cell_ang": [[13.158, 0.0, 0.0], [-6.579, 11.395, 0.0], [0.0, 0.0, 23.0]], "atoms": ["Hf1 0.00 0.00 0.00", "W2 -2.25 1.63 1.82", "F3 -2.98 0.72 3.36", "F4 -0.93 2.32 2.99", "N5 -1.31 1.72 0.35", "F6 -1.26 -0.16 1.87", "N7 0.48 -1.77 0.96", "N8 1.28 1.41 1.35", "N9 2.19 -0.47 -0.74", "N10 0.20 0.42 -2.12", "H 1.49 2.26 0.81", "H 1.25 -2.40 0.80", "H -0.02 -2.06 1.79", "H 0.72 1.72 2.14", "H 2.14 1.02 1.71", "F -3.77 0.82 0.95", "F -3.16 3.26 1.94", "H 2.97 -0.18 -0.16", "H 2.23 -1.48 -0.89", "Si 1.89 0.37 -2.25", "Si -0.77 0.52 -3.54", "H -0.07 2.92 -0.44", "H -2.67 -0.31 -0.37", "N 0.72 3.53 -0.65", "H -3.87 3.87 0.04", "H -0.01 -3.65 -0.46", "N -1.94 -0.96 -0.65", "H -4.68 2.50 -0.39", "H -3.63 1.20 -1.40", "H -5.50 -0.78 0.08", "H -2.00 -1.72 0.03", "H 1.00 -4.87 0.03", "N 0.52 -4.46 -0.76", "N 2.56 1.93 -2.05", "H 4.84 -0.02 -1.47", "H -1.90 3.73 -1.49", "H 4.12 2.89 0.08", "N 2.37 -0.50 -3.66", "N -1.81 -0.87 -3.61", "H 0.36 4.48 -0.57", "N -1.80 1.91 -3.53"]}, "run_times": ["the ground state of a slab in VASP, in PBEsol and then r²SCAN and then HSE06, with its answer to a field (173 atoms): 2,205 s on 16 vCPUs (AMD EPYC).", "a core hole of a slab in VASP, in PBEsol and then r²SCAN and then HSE06, 10 runs (173 atoms): 1,334 to 2,192 s each on 16 vCPUs (AMD EPYC).", "a core hole of a slab in VASP, in r²SCAN and then HSE06 (173 atoms): 1,129 s on 16 vCPUs (AMD EPYC)."]}